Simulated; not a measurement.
{"title": "A matched pair for the selective deposition of Ru: Ru(tmm)(CO)₃, with no inhibitor, on Ru(0001) and on AlN", "precursor": "Ru(tmm)(CO)₃ [tricarbonyl(trimethylenemethane)ruthenium]", "co-reactant": "H₂ [hydrogen]", "series": ["Selective deposition: each precursor, with no inhibitor, on two surfaces. The first is bare Ru(0001), and the second is AlN(0001), with NH₂ on three in four of the top Al atoms and NH₃ on the rest", "Selective deposition: Ru(tmm)(CO)₃ [tricarbonyl(trimethylenemethane)ruthenium], with no inhibitor, on two surfaces. The first is bare Ru(0001), and the second is each member in turn"], "method": "Plane-wave PAW DFT, on periodic slabs. Learned potentials quenched any glass and proposed the poses and paths, and r²SCAN+rVV10 refined the lowest, so it gives the structures, bond lengths and charges. The other functionals' energies are single points on those structures, with hybrids only where the slab has a gap. A lower pose or path may exist, and only a few sorts of first reaction were searched.", "known_errors": "Such calculations failed our test of whether they predict a measured selectivity. A kinetic rule, which we fixed beforehand, turned their energies into a call of growth on one surface, on the other, or with no selectivity. It was right for 22 of 50 published cases (44%), where always saying “no selectivity” is right for 25. Of the 25 selective cases it got 6 and had 3 backwards, and it called 9 of the other 25 selective. Where all the functionals agreed it was right for 19 of 38. On 24 further cases it got 11, as does that same guess. This tests the slabs, the energies and that rule together, and says nothing of any one energy's accuracy. The simpler comparisons of rates that are given here weren't tested themselves, and neither they nor the methods' agreement should be read as a forecast of whether or where a film grows. Each surface is one small, ideal patch, which is taken to stay as it is. A rate is that of the most reactive site that was found, however scarce, so a face with few such sites can seem as reactive as one with many. Steps, grain boundaries, dirt, later reactions, the precursor's decomposition in the gas and the growth of nuclei are left out, so a ratio of first steps' rates isn't a film's selectivity. This method's transition states missed our check against measurements: r²SCAN+rVV10 put 18 of 19, mostly of small molecules on silicon and metals, lower against the gas than experiments do, and was off by 0.38 eV on average (76% of their mean size, or 3.7 decades in a rate at 250 °C), and rev-vdW-DF2 by 0.30 eV (59%). A second check judged r²SCAN+rVV10's mean errors by pass marks that we fixed beforehand. Its measurements are mostly of small molecules, and its desorptions mostly of weakly bound ones, near 200 K. The 55 free-energy barriers to desorption from metals were 22% off, mostly too high, which passes, but is no better than guessing one value for all (rev-vdW-DF2 was 30% off, mostly too low, and misses). Without Au and Ag r²SCAN+rVV10's error is 32%, which would miss. The 31 on bare oxides and graphite were 18% off, which passes (rev-vdW-DF2 was 29% off, and misses). The 20 prefactors of desorption were 1.5 decades off, mostly too high, which only just passes, but is no better than guessing one value for all. The 16 free-energy barriers to a first reaction on metals were 26% off, mostly too low, which misses (rev-vdW-DF2 was 26% off, mostly too low, and misses). The 14 free-energy barriers to a layer's decomposition on metals were 51% off, mostly too high, which misses, and is no better than guessing one value for all (rev-vdW-DF2 was 50% off, and misses). The worst was four times too high, in a perfect layer that left its fragments no free site, and 3 more layers gave no value. The 10 chances that a precursor reacts at a collision were 4.2 decades off, too high in 8, which misses, and is no better than guessing one value for all (rev-vdW-DF2 was 4.0 decades off, too high in 8, and misses). About half of those references are our estimates from the dose that saturates a face, whereas the calculation is for its best site. The 12 chances that H₂ or CH₄ reacts at a collision with a metal were 1.6 decades off, too high in 12, which passes (rev-vdW-DF2 was 1.0 decades off, too high in 10, and passes). The 43 full layers' densities were 27% off, which misses. On metals the outcome was right for 42 of 43 molecules that react on heating, and 18 of 27 that leave whole, which misses. Another 5 of its slowest cases hadn't ended. No rate was checked for a precursor of Mo, Ru or Hf, on a native oxide, or for any precursor on a layer.", "definitions": "Energies are electronic ones, in eV, with no zero-point term. A binding energy, a top and a reaction energy count from the surface and the molecule apart, and are negative where they lie lower. A reaction's top is its highest saddle, or what stands in for one, and its products may lie higher still. Its barrier is that top above the whole molecule's bound state, as it's given. No barrier was searched between that state and the gas or a path's start, so the desorption barrier is taken as the binding's size. A reaction's values are those of the site where its path was followed, and its product may lie lower at another. A table of the fastest reaction's rates takes each method's own fastest at each temperature. A star marks what is bound to the surface, and ·H a molecule or ligand that has taken up a hydrogen.", "rates": {"about": "Rates are by transition-state theory, from each named method's energies on r²SCAN+rVV10's structures, with a value for each temperature. The spread is the range of the methods' logarithms. rev-vdW-DF2 and optB88-vdW are close kin, so their agreement shows little. Gases are ideal, with their translation, rigid rotation, symmetry number and spin. Calculated vibrations are r²SCAN+rVV10's harmonic ones, of the whole molecule and of the surface's light atoms that it engages. A small imaginary one counts as real, and any under 50 cm⁻¹ is raised to that. Estimated vibrations come from a rule of ours, which turns a gas's rigid motions into soft vibrations and is fitted to calculated ones, so their prefactors are only typical ones. On 919 calculated states, most of them outside that fit, it misses the free energy's thermal part by 12% on average (about 13-fold in a rate at 280 °C), and by far more with bulky ligands, so it's shifted to match a like calculated state where there is one. Every site is taken to cover 0.2 nm², to match the calculated one, to ignore its neighbours and to trap each molecule that strikes it while it's empty. Desorption follows from that by detailed balance. “At once” marks a constant over kT/h, about 10¹³ s⁻¹, where this theory fails and no spread is given. A reaction's rate is how fast an unreacted site is converted for good, if that were its only reaction. A product can fall back until its by-product leaves, or until a further step uses it up, which is assumed to take a second. Only the time that a site spends unreacted is counted, so a rate can exceed that step's. An H atom that splits off an arriving molecule on a metal is assumed not to return. The rate includes the wait for a molecule, so it can't exceed the collisions, and methods that all reach that limit may still differ on the barrier. Tunnelling, other conformers and a weakly bound molecule's free gliding are left out, so the spread isn't the whole error. These are single steps on an ideal face, and not rates of growth.", "celsius": [150, 250, 350], "pressures_Pa": {"precursor": 10, "co-reactant": 100}}, "surfaces": {"Ru(0001)": {"is": "bare Ru(0001)", "work_function_eV": {"r²SCAN+rVV10": 5.15}}, "AlN": {"is": "AlN(0001), with NH₂ on three in four of the top Al atoms and NH₃ on the rest", "note": "The slab is undoped, so the field of the crystal's spontaneous polarisation isn't screened by carriers. Its lowest empty level lies at its back, which narrows its gap and can take an adsorbate's electron.", "slab's_band_edges_from_the_vacuum_eV": {"r²SCAN+rVV10": {"highest_filled": -5.23, "lowest_empty": -2.34}, "HSE06-D3(BJ)": {"highest_filled": -5.87, "lowest_empty": -2.4}}}}, "precursor_on_the_clean_surfaces": {"Ru(0001)": {"cell": "1.01 nm², 64 atoms before the gas, 3×3 k-points and 540 eV", "doubts": ["Some of these results are doubtful; see the notes after them."], "whole_molecule": {"held_by": "10 bonds between its C and the face's Ru, 3 bonds between its Ru and the face's Ru and 1 bond between its O and the face's Ru", "shortest_distances_Å": {"its C to the face's Ru": 2.0, "its Ru to the face's Ru": 2.66, "its O to the face's Ru": 2.19}, "its_most_stretched_bond": "Ru–C, by 61%", "bader_charge_of_the_bound_molecule_e": -1.39, "binding_energy_eV": {"r²SCAN+rVV10": -4.17, "rev-vdW-DF2": -3.54, "optB88-vdW": -3.2, "spread": "0.97 eV (23%)"}, "vibrations": "calculated", "desorption": {"log10_prefactor_per_second_at_250_C": 18.9, "log10_rate_constant_per_second": {"r²SCAN+rVV10": [-32.3, -22.5, -15.8], "rev-vdW-DF2": [-24.7, -16.3, -10.7], "optB88-vdW": [-20.7, -13.1, -8.0], "spread": [11.6, 9.4, 7.8]}}}, "fastest_reaction_by_r²SCAN+rVV10_at_250_C": {"equation": "Ru(tmm)(CO)₃ → C₇H₅O₃Ru* + H*, by C–H scission", "doubts": ["Its top is the highest structure on the lowest way through all that DFT's search calculated, and may be no true saddle.", "Some of these results are doubtful; see the notes after them."], "sort": "scission of one of its C–H bonds", "lengths_at_its_top_Å": {"C–H, parting": 1.57}, "bader_charge_of_the_gas's_atoms_at_its_end_e": -1.74, "barrier_eV": {"r²SCAN+rVV10": 0.26, "rev-vdW-DF2": 0.26, "optB88-vdW": 0.31, "spread": "0.05 eV (19%)"}, "reaction_energy_eV": {"r²SCAN+rVV10": -4.55, "rev-vdW-DF2": -3.88, "optB88-vdW": -3.49, "spread": "1.06 eV (23%)"}, "vibrations": "calculated", "log10_prefactor_per_second_at_250_C": 13.1, "notes_on_the_results": {"doubts": ["An approximate top stands in for its transition state, so its rate is rough."]}}, "log10_rate_of_the_fastest_reaction_per_site_per_second": {"r²SCAN+rVV10": [4.2, 4.2, 4.1], "rev-vdW-DF2": [4.2, 4.2, 4.1], "optB88-vdW": [4.2, 4.2, 4.1], "spread": [0.0, 0.0, 0.0]}, "other_reactions": [{"equation": "Ru(tmm)(CO)₃ → Ru(tmm)(CO)₂* + CO*", "doubts": ["Some of these results are doubtful; see the notes after them."], "r²SCAN+rVV10": {"reaction_energy_eV": -4.26}, "notes_on_the_results": {"doubts": ["At 250 °C its product mostly falls back.", "Its top has no imaginary vibration among the atoms that were moved, so it's very flat, or needs more of the face to move.", "Its reaction energy is that of a lower form of the product, to which no way was calculated."]}}], "notes_on_the_results": {"doubts": ["The bound molecule has a bond far longer than in the gas (Ru–C, by 61%), so it's only loosely called whole. Its binding, and the barriers that count from it, are those of a molecule that has already opened or partly come apart."]}}, "AlN": {"cell": "1.00 nm², 144 atoms before the gas, 1×1 k-points and 540 eV", "whole_molecule": {"held_by": "no bond or hydrogen bond, going by distances", "shortest_distances_Å": {"its O to the face's H": 2.48}, "bader_charge_of_the_bound_molecule_e": -0.02, "binding_energy_eV": {"r²SCAN+rVV10": -0.53, "rev-vdW-DF2": -0.44, "optB88-vdW": -0.63, "HSE06-D3(BJ)": -0.54, "ωB97M-V": -0.55, "spread": "0.19 eV (36%)"}, "vibrations": "calculated", "desorption": {"log10_prefactor_per_second_at_250_C": 16.9, "log10_rate_constant_per_second": {"r²SCAN+rVV10": [11.9, 12.9, "at once"], "rev-vdW-DF2": ["at once", "at once", "at once"], "optB88-vdW": [10.7, 11.9, 12.7], "HSE06-D3(BJ)": [11.8, 12.8, "at once"], "ωB97M-V": [11.6, 12.7, "at once"]}}}, "fastest_reaction_by_r²SCAN+rVV10_at_250_C": {"equation": "Ru(tmm)(CO)₃ → Ru(tmm)(CO)₂* + CO", "doubts": ["Some of these results are doubtful; see the notes after them."], "sort": "loss of its CO to the gas", "lengths_at_its_top_Å": {"Ru–C, parting": 2.12, "Ru–N, forming": 3.34}, "barrier_eV": {"r²SCAN+rVV10": 1.81, "rev-vdW-DF2": 1.77, "optB88-vdW": 1.66, "HSE06-D3(BJ)": 1.92, "ωB97M-V": 2.05, "spread": "0.39 eV (22%)"}, "reaction_energy_with_the_by_product_in_the_gas_eV": {"r²SCAN+rVV10": 0.76, "rev-vdW-DF2": 0.86, "optB88-vdW": 0.62, "HSE06-D3(BJ)": 0.68, "ωB97M-V": 0.45, "spread": "0.41 eV (54%)"}, "desorption_barrier_of_the_by_product_eV": {"r²SCAN+rVV10": 0.17, "rev-vdW-DF2": 0.16, "optB88-vdW": 0.23, "HSE06-D3(BJ)": 0.19, "ωB97M-V": 0.18, "spread": "0.07 eV (41%)"}, "vibrations": "calculated", "log10_prefactor_per_second_at_250_C": 13.2, "notes_on_the_results": {"doubts": ["Its saddle is very loose, or another motion's."]}}, "log10_rate_of_the_fastest_reaction_per_site_per_second": {"r²SCAN+rVV10": [-15.6, -12.6, -10.5], "rev-vdW-DF2": [-16.2, -13.1, -10.9], "optB88-vdW": [-12.6, -10.2, -8.5], "HSE06-D3(BJ)": [-16.8, -13.6, -11.3], "ωB97M-V": [-18.2, -14.7, -12.3], "spread": [5.6, 4.5, 3.8]}, "other_reactions": [{"equation": "N–H* + Ru(tmm)(CO)₃ → N–Ru(CO)₃(tmm·H)*", "doubts": ["Some of these results are doubtful; see the notes after them."], "r²SCAN+rVV10": {"reaction_energy_eV": 0.75}, "notes_on_the_results": {"doubts": ["At 250 °C its product mostly falls back.", "Another proposed path, which might be lower, came to nothing in DFT.", "A path with a saddle 0.27 eV lower was passed over, for its poorer product or its other stages.", "Its reaction energy is that of a lower form of the product, to which no way was calculated."]}}]}}, "co_reactant_on_the_clean_surface": {"Ru(0001)": {"cell": "1.01 nm², 64 atoms before the gas, 3×3 k-points and 510 eV", "doubts": ["Some of these results are doubtful; see the notes after them."], "whole_molecule": {"held_by": "2 bonds between its H and the face's Ru", "shortest_distances_Å": {"its H to the face's Ru": 1.7}, "its_most_stretched_bond": "H–H, by 28%", "bader_charge_of_the_bound_molecule_e": -0.07, "binding_energy_eV": {"r²SCAN+rVV10": -0.68, "rev-vdW-DF2": -0.51, "optB88-vdW": -0.43, "spread": "0.25 eV (37%)"}, "vibrations": "calculated", "desorption": {"log10_prefactor_per_second_at_250_C": 14.7, "log10_rate_constant_per_second": {"r²SCAN+rVV10": [7.1, 8.5, 9.5], "rev-vdW-DF2": [9.1, 10.2, 10.9], "optB88-vdW": [10.1, 11.0, 11.6], "spread": [3.0, 2.5, 2.1]}}}, "fastest_reaction_by_r²SCAN+rVV10_at_250_C": {"equation": "H₂ → H* + H*", "doubts": ["Some of these results are doubtful; see the notes after them."], "sort": "scission of its H–H bond", "lengths_at_its_top_Å": {"H–H, parting": 1.17}, "bader_charge_of_the_gas's_atoms_at_its_end_e": -0.56, "barrier_eV": {"r²SCAN+rVV10": 0.02, "rev-vdW-DF2": 0.03, "optB88-vdW": 0.04, "spread": "0.02 eV"}, "top_eV": {"r²SCAN+rVV10": -0.66, "rev-vdW-DF2": -0.48, "optB88-vdW": -0.38, "spread": "0.28 eV (42%)"}, "reaction_energy_eV": {"r²SCAN+rVV10": -1.38, "rev-vdW-DF2": -1.17, "optB88-vdW": -1.04, "spread": "0.34 eV (25%)"}, "vibrations": "calculated", "notes_on_the_results": {"doubts": ["By r²SCAN+rVV10 at 250 °C its H could return within a second, so its rate holds only if that H is carried off."]}}, "log10_rate_of_the_fastest_reaction_per_site_per_second": {"r²SCAN+rVV10": [6.3, 6.2, 6.2], "rev-vdW-DF2": [6.3, 6.2, 6.2], "optB88-vdW": [6.3, 6.2, 6.2], "spread": [0.0, 0.0, 0.0]}, "notes_on_the_results": {"doubts": ["The bound molecule has a bond far longer than in the gas (H–H, by 28%), so it's only loosely called whole."]}}}, "co_reactant_on_what_the_precursor_leaves_at_250_C": {"AlN": {"the_fragment": "It's the product of Ru(tmm)(CO)₃ → Ru(tmm)(CO)₂* + CO. The fragment is taken as given. By r²SCAN+rVV10 at 250 °C and 10 Pa it forms at 10^-12.6 s⁻¹ for each site. That first reaction has doubts of its own. An atom that is called the face's may be the fragment's.", "cell": "1.00 nm², 159 atoms before the gas, 1×1 k-points and 540 eV", "doubts": ["Some of these results are doubtful; see the notes after them."], "whole_molecule": {"held_by": "no bond or hydrogen bond, going by distances", "shortest_distances_Å": {"its H to the face's H": 2.48}, "bader_charge_of_the_bound_molecule_e": 0.0, "binding_energy_eV": {"r²SCAN+rVV10": -0.08, "rev-vdW-DF2": -0.09, "optB88-vdW": -0.12, "HSE06-D3(BJ)": -0.09, "ωB97M-V": -0.09, "spread": "0.04 eV"}, "vibrations": "calculated", "desorption": {"log10_prefactor_per_second_at_250_C": 12.2, "log10_rate_constant_per_second": {"r²SCAN+rVV10": [12.4, 12.4, 12.3], "rev-vdW-DF2": [12.3, 12.3, 12.3], "optB88-vdW": [11.9, 12.0, 12.0], "HSE06-D3(BJ)": [12.2, 12.2, 12.2], "ωB97M-V": [12.2, 12.2, 12.2], "spread": [0.5, 0.4, 0.3]}}}, "fastest_reaction_by_r²SCAN+rVV10_at_250_C": {"equation": "Ru(tmm)(CO)₂* + H₂ → Ru(tmm)(CO)₂(H₂), which leaves the face", "sort": "displacement of the whole fragment from the face", "lengths_at_its_top_Å": {"Ru–N, parting": 3.59, "Ru–H, forming": 2.44}, "barrier_eV": {"r²SCAN+rVV10": 0.83, "rev-vdW-DF2": 0.77, "optB88-vdW": 0.8, "HSE06-D3(BJ)": 0.83, "ωB97M-V": 0.86, "spread": "0.09 eV (11%)"}, "top_eV": {"r²SCAN+rVV10": 0.75, "rev-vdW-DF2": 0.69, "optB88-vdW": 0.68, "HSE06-D3(BJ)": 0.73, "ωB97M-V": 0.77, "spread": "0.09 eV (12%)"}, "reaction_energy_with_the_by_product_in_the_gas_eV": {"r²SCAN+rVV10": 0.49, "rev-vdW-DF2": 0.4, "optB88-vdW": 0.65, "HSE06-D3(BJ)": 0.43, "ωB97M-V": 0.46, "spread": "0.25 eV (51%)"}, "desorption_barrier_of_the_by_product_eV": {"r²SCAN+rVV10": 0.51, "rev-vdW-DF2": 0.43, "optB88-vdW": 0.61, "HSE06-D3(BJ)": 0.53, "ωB97M-V": 0.54, "spread": "0.18 eV (35%)"}, "vibrations": "calculated", "log10_prefactor_per_second_at_250_C": 12.0}, "log10_rate_of_the_fastest_reaction_per_site_per_second": {"r²SCAN+rVV10": [-3.9, -2.1, -0.8], "rev-vdW-DF2": [-3.2, -1.5, -0.4], "optB88-vdW": [-3.1, -1.5, -0.3], "HSE06-D3(BJ)": [-3.8, -2.0, -0.7], "ωB97M-V": [-4.2, -2.3, -1.0], "spread": [1.1, 0.8, 0.7]}, "other_reactions": [{"equation": "Ru(tmm)(CO)₂* + H₂ → RuH(CO)₂(tmm·H)*, and then RuC₆H₈O₂ leaves to the gas", "doubts": ["Some of these results are doubtful; see the notes after them."], "r²SCAN+rVV10": {"top_eV": 0.75, "reaction_energy_with_the_by_product_in_the_gas_eV": 0.03}, "notes_on_the_results": {"doubts": ["Its saddle is very loose, or another motion's.", "Its by-product was taken away and the rest relaxed. A short scan of any bond that held it met nothing harder than the reaction itself, but no saddle was searched for, so the rate is an upper limit.", "Its reaction energy is that of a lower form of the product, to which no way was calculated."]}}, {"equation": "Ru(tmm)(CO)₂* + H₂ → Ru(tmm)(CO)(H₂)* + CO", "r²SCAN+rVV10": {"top_eV": 2.05, "reaction_energy_with_the_by_product_in_the_gas_eV": 1.52}}], "notes_on_the_results": {"doubts": ["D3's coefficients for Ru switch near these structures, by a step of about 0.11 eV for each such atom, so HSE06-D3(BJ)'s values are less sure."]}}}, "comparison": {"about": "These are calculated steps on ideal slabs, and no forecast of whether or where a film grows, even where the methods agree. A rule that we built on such steps called 22 of 50 published cases of selective deposition rightly (44%), where always saying “no selectivity” gets 25. What follows comes from the same states as the rates above. The precursor's uptake is how often an empty site gains it for at least a second. Where the bound molecule stays that long, every collision is assumed to count, less any that a calculated saddle before that state turns back. Otherwise it's the collisions times the chance of its likeliest reaction that leaves its central atom there. It has a range where a product can fall back or carry that atom off, or where the whole molecule, if it ignored its neighbours, would fill most sites but leaves within a second, as the further step that uses that state up takes a second or no time. Where r²SCAN+rVV10 has a by-product leave within that second, its calculated exit is the further step, and gives no range.", "log10_of_the_precursor's_uptake_on_Ru(0001)_over_that_on_AlN": {"r²SCAN+rVV10": [19.8, 16.8, 14.6], "rev-vdW-DF2": [20.4, 17.3, 15.1], "optB88-vdW": [16.9, 14.4, 12.6], "spread": [3.5, 2.9, 2.5]}, "at_250_C": "By r²SCAN+rVV10, on Ru(0001) the precursor binds by 4.2 eV and stays, and is assumed to be taken up at every collision, which is an upper limit, as any barrier on its way in is left out. On Ru(0001) its bound state already has a bond far longer than in the gas, and so is partly reacted. On AlN the precursor is taken up by reacting (Ru(tmm)(CO)₃ → Ru(tmm)(CO)₂* + CO), at under 10^-10 s⁻¹. On AlN that reaction may have an easier way than the one that is given, so the rate may be too low. Its calculated uptake is at least tenfold faster on Ru(0001) by all 3 methods."}}